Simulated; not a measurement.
{"formula": "MgGeSe3", "space_group": "P2_1/m", "property": "lattice thermal conductivity", "of": {"temperature_K": 300}, "method": {"name": "harmonic phonons by finite displacements in r²SCAN+rVV10", "program": "Our DFT code for the forces and phonopy 4.13 for the interpolation, with our own scripts for the force constants and sums", "known_error": "In our tests of r²SCAN, 11 of 136 crystals with a measured structure had an imaginary mode, and in 7 crystals whose lowest mode was at 20i to 73i cm⁻¹, VASP's lay within 9 cm⁻¹ of it."}, "notes": ["Wavevectors q are in the reciprocal axes of the conventional cell."], "caution": "Some of these results are doubtful; see the notes after them.", "structure": {"cell": {"a": 6.377, "b": 3.78, "c": 10.915, "beta": 99.06}, "sites": [["Mg", "2e", 0.0984, 0.25, 0.1711], ["Ge", "2e", 0.3198, 0.25, 0.7376], ["Se", "2e", 0.1869, 0.25, 0.9267], ["Se", "2e", 0.6673, 0.25, 0.7076], ["Se", "2e", 0.8654, 0.25, 0.3724]], "relaxed_in": "r²SCAN+rVV10", "starting_structure": "a calculated one from the Alexandria database"}, "values": {"conductivity_W_per_m_K": null}, "ground_state": {"method": "r²SCAN+rVV10", "program": "our DFT code", "energy_above_hull_meV_per_atom": 92, "magnetic_order": "none"}, "notes_on_the_results": {"notes": ["No conductivity was calculated, since the Boltzmann equation needs every phonon to be real.", "There are imaginary modes at 4 of the 8 wavevectors that were calculated. The lowest calculated mode is 22i cm⁻¹ at q = (0, 0, 1/2). It has 81% of its kinetic energy on Se and 10% on Mg, and moves the atoms mostly along b. Se moves furthest. So the crystal would probably distort at 0 K, unless zero-point motion prevents it. Heat can make such a structure stable, which harmonic phonons can't show.", "The remaining notes are on the crystal's structure and ground state.", "At its size, the gap in r²SCAN+rVV10 is typically 20 to 40% too narrow, by our tests, and can be under half the real one."]}, "run_times": {"this_property": ["Our DFT code, r²SCAN+rVV10 single point, 83 runs: from 16 s (10 atoms, 240 k-points) to 1.8 min (20 atoms, 120 k-points) on 16 vCPUs, summing to 62 min.", "Our DFT code, r²SCAN DFPT permittivity and Born charges with their ground state (10 atoms, 80 k-points, 180-point k-mesh for the density and further k-points of its own for the field's response): 73 s on 16 vCPUs (Intel Xeon).", "phonopy, phonon spectrum and thermal properties from given force constants (10 atoms): 2 s on 4 vCPUs (AMD EPYC).", "phonopy, phonon density of states from given force constants (10 atoms): 1 s on 4 vCPUs (AMD EPYC).", "Together these used 17 vCPU-hours."]}}